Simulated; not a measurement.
{"property": "XPS core-level shifts at a defect", "host": "β-Ga₂O₃", "formula": "Ga2O3", "space_group": "C2/m", "defect": "N on a site of O next to Zr on a site of Ga", "symbol": "N_O–Zr_Ga(0)", "charge": 0, "series": ["Core-level shifts of N in β-Ga₂O₃", "Core-level shifts of Zr in β-Ga₂O₃", "Core-level shifts of the host's atoms around a guest on a site of O next to Zr on a site of Ga in β-Ga₂O₃"], "method": "Every value is calculated by DFT, and not measured, in the plane-wave PAW program VASP 6.6.1. The cell has 170 sites, on a lattice from r²SCAN in our DFT code, with one mean-value k-point, a cutoff of 410 eV, a finer grid for the density than usual and the PAW files Ga_d_GW, N, O and Zr_sv. The start is the lowest state of this charge in an earlier search of many sites, shapes and spins, in r²SCAN and HSE06. Its relaxation is in the meta-GGA r²SCAN, as a closed shell. That state's bonds, charges and core levels are used to choose at most three atoms, within 5.5 Å of the defect. On that structure, r²SCAN, the screened hybrid HSE06 and the GGA PBEsol give each one's binding energy as the difference of two total energies (ΔSCF), without and with a whole core hole. Its electron leaves the cell, the valence electrons relax, and the atoms and the other core electrons are held. The hole has no spin, and there is no spin–orbit coupling. Such an energy holds a constant of the PAW file, so only its shift is given, from a reference in the same supercell. Our own code aligns each cell with the perfect one by its far atoms' core levels, and takes out the potential of a charged defect's images, as Kumagai and Oba's point charges (Phys. Rev. B 89, 195205) in the crystal's calculated static permittivity. Bader charges are from critic2, with the smooth valence density summed in the whole density's basins, so they can differ from all-electron ones. The warm-ups start from neutral atoms' density, which in a charged cell draws a harmless warning from VASP's mixer (BRMIX).", "definitions": "A positive shift is to a higher binding energy. It's that between two peaks of one sample, with one Fermi level, in the limit of few defects. A defect that moves the Fermi level also moves all the peaks together, which isn't counted. A charged defect's own potential is counted, with no screening by free carriers or by a nearby defect of the other sign. The initial-state part is from the Kohn–Sham core level in the ground state, and the screening part is the rest, which is negative where the electrons screen the hole better than at the reference. The final state is the one that an SCF with a closed shell reached, and there are no satellites, widths or intensities. Few atoms lie beside a dilute defect, so a shift doesn't show that its peak could be seen. A small v is a vacancy.", "lab_check": "This method missed its lab check, whose mark was a mean miss of 25%. On 36 shifts of a host's atom with one or two known bonds changed, r²SCAN's mean miss was 0.63 eV, or 56% of the measured shifts' mean size (59% in HSE06 and 52% in PBEsol). Of the 34 that were measured at 0.3 eV or more, it gave 33 the right sign and 1 almost no shift, but it gave the smaller shift of Si–H in silicon the wrong sign. All are lines of O, C, Si, Ge or As, so no metal's line was checked, and none was measured at a lone defect in a bulk crystal. They are of the same bond at a surface, at an interface or in a film, where its strain, screening and charge differ. Our shift was too large in 13 of the 14 where our defect was charged (mostly O–H), and too small in 15 of the 22 where it was neutral. On 6 shifts between two forms of a guest, mostly in heavily doped or implanted samples, r²SCAN's mean miss was 2.55 eV (89%), with every sign right. Most of that miss is from two shifts in SiO₂ between forms of opposite charge, which it made about 2.5 times too large.", "known_error": "In our tests in r²SCAN, a cell about twice as large moved 35 shifts at 16 charged defects by a mean 0.02 eV (1.5% of their mean size) and at most 0.08, and 12 shifts at 6 neutral ones by a mean 0.04 eV (6%) and at most 0.15, at a deep defect in silicon. A cutoff of 600 eV with harder PAW files for the light elements moved 20 shifts by a mean 0.01 eV (0.7%). Like atoms' core levels in the perfect cells differ by up to 0.04 eV, and mostly by under 0.01, so a shift of under 0.1 eV means little. Searching 61 defects again, with three times the random moves, found a lower state at 7 of their 183 stable charges (4%).", "lines": [{"line": "N 1s", "atom": "N1", "which": "the defect's own N", "neighbours_in_r²SCAN": "3 Ga at 1.86 to 2.00 Å and 1 Zr at 2.11 Å", "Bader_charge_in_r²SCAN_e": -1.64, "against": "the line of N_O(-1) in the same crystal", "shift_eV": {"r²SCAN": 0.39, "HSE06": 0.41, "PBEsol": 0.35}, "agreement_between_methods": "The three methods agree on the sign. They span 0.06 eV, or 16% of their mean size.", "parts_in_r²SCAN_eV": {"initial_state": 0.4, "screening": -0.01}, "alignment_and_images_included_in_r²SCAN_eV": 0.38, "reference_sites_in_r²SCAN": [{"neighbours": "4 Ga at 1.85 to 1.97 Å", "Bader_charge_e": -1.59}]}, {"line": "Zr 3d", "atom": "Zr2", "which": "the defect's own Zr", "neighbours_in_r²SCAN": "5 O at 2.02 to 2.23 Å and 1 N at 2.11 Å", "Bader_charge_in_r²SCAN_e": 2.63, "against": "the line of Zr_Ga(+1) in the same crystal", "shift_eV": {"r²SCAN": -0.9, "HSE06": -0.93, "PBEsol": -0.84}, "agreement_between_methods": "The three methods agree on the sign. They span 0.09 eV, or 10% of their mean size.", "parts_in_r²SCAN_eV": {"initial_state": -0.8, "screening": -0.1}, "alignment_and_images_included_in_r²SCAN_eV": -0.3, "reference_sites_in_r²SCAN": [{"neighbours": "6 O at 2.02 to 2.18 Å", "Bader_charge_e": 2.68}]}, {"line": "Ga 2p", "atom": "Ga4", "which": "the Ga whose bonds the defect changes most, or one of several such, which is on or near a site of its own, 2.0 Å from the nearest part of the defect", "neighbours_in_r²SCAN": "5 O at 1.93 to 2.25 Å and 1 N at 1.95 Å", "Bader_charge_in_r²SCAN_e": 1.94, "against": "the line of Ga on the same kind of site in the perfect crystal", "shift_eV": {"r²SCAN": -0.31, "HSE06": -0.33, "PBEsol": -0.29}, "shift_from_the_mean_line_of_all_its_sites_eV": {"r²SCAN": -0.36, "HSE06": -0.37, "PBEsol": -0.36}, "agreement_between_methods": "The three methods agree on the sign. They span 0.04 eV, or 13% of their mean size.", "parts_in_r²SCAN_eV": {"initial_state": -0.17, "screening": -0.14}, "alignment_and_images_included_in_r²SCAN_eV": 0.08, "reference_sites_in_r²SCAN": [{"share": 0.5, "neighbours": "4 O at 1.84 to 1.87 Å", "Bader_charge_e": 1.91, "shift_from_the_mean_eV": 0.04}, {"is_this_atom's": true, "share": 0.5, "neighbours": "6 O at 1.94 to 2.08 Å", "Bader_charge_e": 2.0, "shift_from_the_mean_eV": -0.04}]}], "structure_in_r²SCAN": {"shape": "One N lies on a 4-fold site of O, with 3 Ga at 1.86 to 2.00 Å and 1 Zr at 2.11 Å. One Zr lies on a 6-fold site of Ga, with 5 O at 2.02 to 2.23 Å and 1 N at 2.11 Å. Those two atoms are 2.11 Å apart. The site of O that holds N is of kind 1 of 3, which has 4 Ga at 1.87 to 2.07 Å in the perfect crystal. The site of Ga that holds Zr is of kind 2 of 2, which has 6 O at 1.94 to 2.07 Å in the perfect crystal.", "largest_force_eV_per_Å": 0.03, "triplet_above_the_closed_shell_at_this_structure_and_k_point_eV": 3.54, "nearest_and_most_shifted_atoms": {"columns": "atom, x, y and z (Å from the defect's middle), Bader charge (e), and initial-state shift (eV; Ga 2p, N 1s, O 1s and Zr 3d) from its own site in the perfect crystal, or for one of the defect's own atoms from its reference", "rows": ["N1 0.068 0.749 -0.739 -1.64 +0.40", "Zr2 -0.067 -0.749 0.739 +2.63 -0.80", "Ga3 1.414 0.710 -2.016 +1.84 -0.38", "Ga4 -1.735 0.742 -1.487 +1.94 -0.17", "Ga5 -0.044 2.254 0.580 +1.95 -0.15", "O6 -0.478 0.802 1.964 -1.31 +0.12", "O7 1.964 -0.827 1.054 -1.32 +0.22", "O8 -0.421 -2.464 1.895 -1.32 +0.05", "O9 -2.058 -0.914 0.004 -1.34 -0.23", "O10 0.102 -2.402 -0.748 -1.34 -0.03", "O11 -1.986 2.290 -0.020 -1.31 -0.27", "O12 -1.471 2.281 -2.622 -1.30 -0.15", "O13 -1.472 -0.851 -2.588 -1.30 -0.07", "O14 1.870 2.219 1.034 -1.30 -0.05", "O15 2.467 2.223 -1.767 -1.30 -0.14", "O16 2.444 -0.827 -1.749 -1.30 -0.10", "O17 0.986 0.696 -3.816 -1.30 -0.15", "O18 1.040 -0.832 3.856 -1.30 +0.24"]}, "references": {"N_O(-1)": "One N lies on a 4-fold site of O, with 4 Ga at 1.85 to 1.97 Å. The site of O that holds N is of kind 1 of 3, which has 4 Ga at 1.87 to 2.07 Å in the perfect crystal.", "Zr_Ga(+1)": "One Zr lies on a 6-fold site of Ga, with 6 O at 2.02 to 2.18 Å. The site of Ga that holds Zr is of kind 2 of 2, which has 6 O at 1.94 to 2.07 Å in the perfect crystal."}, "primitive_cell_Å": ["0.0000 3.0398 0.0000", "-1.3888 0.0000 5.6410", "6.1283 -1.5199 0.0022"], "supercell_matrix": [[-2, -2, -1], [-4, 1, 0], [1, -1, -2]], "nearest_image_Å": 12.6}, "run_times": ["r²SCAN relaxation in VASP, with core levels and a triplet's single point, 3 runs (170 atoms): 1,278 to 2,088 s each on 16 vCPUs (AMD EPYC, Intel Xeon).", "r²SCAN relaxation of the perfect cell in VASP, with core levels (170 atoms): 1,010 s on 16 vCPUs (AMD EPYC).", "r²SCAN single point in VASP, and its Bader charges in critic2, 4 runs (170 atoms): 513 to 638 s each on 16 vCPUs (AMD EPYC).", "r²SCAN single points without a core hole and with each, in VASP, from a semilocal warm-up, 5 runs (170 atoms): 1,237 to 2,688 s each on 16 vCPUs (AMD EPYC, Intel Xeon).", "HSE06 single point without a core hole, in VASP, from a semilocal warm-up, 4 runs (170 atoms): 2,408 to 3,447 s each on 16 vCPUs (AMD EPYC, Intel Xeon).", "HSE06 single point with a core hole, in VASP, from a semilocal warm-up, 10 runs (170 atoms): 2,048 to 3,648 s each on 16 vCPUs (AMD EPYC, Intel Xeon).", "PBEsol single points without a core hole and with each, in VASP, from a semilocal warm-up, 5 runs (170 atoms): 427 to 4,127 s each on 16 vCPUs (AMD EPYC, Intel Xeon).", "PBEsol single point without a core hole, in VASP, from a semilocal warm-up (170 atoms): 371 s on 16 vCPUs (AMD EPYC)."]}